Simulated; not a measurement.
{"formula": "SrAu2GeSe2S2", "space_group": "C2", "property": "infrared spectrum", "method": {"name": "r²SCAN+rVV10, from the harmonic vibrations at Γ and the Born charges, with the response to a field in r²SCAN", "program": "dft", "known_error": "In our tests of r²SCAN on 200 measured infrared and Raman lines of 41 crystals, half of the frequencies were within 1.6% and nine in ten within 7%, soft ones worst, but no intensity was compared with a measurement."}, "notes": ["By symmetry, the optical modes are 9A + 12B, seen in both Raman and infrared spectra.", "Only a few kinds of bond are examined in naming a mode's motion, so it may also stretch others.", "The lines are at their harmonic, transverse frequencies. Stability away from Γ wasn't calculated. Intensities are areas, averaged over directions and for a mole of the formula as it's written. A relative one has the largest as 100. Brackets give the direction of the field that is absorbed. Only the main shares of the kinetic energy are given.", "The values leave out spin–orbit coupling."], "caution": "Some of these results are doubtful; see the notes after them.", "values": {"infrared_active_lines": 21, "strongest_line_cm-1": 361, "its_intensity_km_per_mol": 301, "total_intensity_km_per_mol": 1261, "highest_polar_longitudinal_frequency_cm-1": 376, "lines": [{"frequency_cm-1": 26, "symmetry": "B (⊥ b)", "relative_intensity": 12, "raman_active": true, "kinetic_energy": "Sr 71%"}, {"frequency_cm-1": 36, "symmetry": "B (⊥ b)", "relative_intensity": 8, "raman_active": true, "kinetic_energy": "Sr 53%, Se 22%, Au 19%"}, {"frequency_cm-1": 51, "symmetry": "B (⊥ b)", "relative_intensity": 0, "raman_active": true, "kinetic_energy": "Au 83%"}, {"frequency_cm-1": 69, "symmetry": "A (∥ b)", "relative_intensity": 2, "raman_active": true, "kinetic_energy": "Au 48%, Sr 22%, Se 18%"}, {"frequency_cm-1": 72, "symmetry": "B (⊥ b)", "relative_intensity": 5, "raman_active": true, "kinetic_energy": "Au 57%, Ge 17%, Se 17%"}, {"frequency_cm-1": 74, "symmetry": "B (⊥ b)", "relative_intensity": 3, "raman_active": true, "kinetic_energy": "Au 51%, Ge 17%, Se 16%"}, {"frequency_cm-1": 79, "symmetry": "A (∥ b)", "relative_intensity": 0, "raman_active": true, "kinetic_energy": "Au 99%"}, {"frequency_cm-1": 118, "symmetry": "B (⊥ b)", "relative_intensity": 17, "raman_active": true, "kinetic_energy": "Se 66%, Sr 27%"}, {"frequency_cm-1": 124, "symmetry": "A (∥ b)", "relative_intensity": 5, "raman_active": true, "kinetic_energy": "Se 36%, Sr 31%, Ge 26%"}, {"frequency_cm-1": 135, "symmetry": "B (⊥ b)", "relative_intensity": 5, "raman_active": true, "kinetic_energy": "Ge 41%, Se 23%, S 18%"}, {"frequency_cm-1": 142, "symmetry": "A (∥ b)", "relative_intensity": 21, "raman_active": true, "kinetic_energy": "Se 66%, Sr 25%"}, {"frequency_cm-1": 167, "symmetry": "B (⊥ b)", "relative_intensity": 15, "raman_active": true, "kinetic_energy": "S 85%"}, {"frequency_cm-1": 194, "symmetry": "A (∥ b)", "relative_intensity": 1, "raman_active": true, "kinetic_energy": "Se 99%"}, {"frequency_cm-1": 203, "symmetry": "A (∥ b)", "relative_intensity": 52, "raman_active": true, "kinetic_energy": "S 81%"}, {"frequency_cm-1": 229, "symmetry": "B (⊥ b)", "relative_intensity": 19, "raman_active": true, "kinetic_energy": "Se 62%, Au 36%"}, {"frequency_cm-1": 236, "symmetry": "A (∥ b)", "relative_intensity": 11, "raman_active": true, "kinetic_energy": "Se 51%, Ge 29%, S 20%"}, {"frequency_cm-1": 269, "symmetry": "B (⊥ b)", "relative_intensity": 57, "raman_active": true, "kinetic_energy": "Ge 58%, Se 41%"}, {"frequency_cm-1": 310, "symmetry": "A (∥ b)", "relative_intensity": 14, "raman_active": true, "kinetic_energy": "S 96%", "motion": "stretches Au–S"}, {"frequency_cm-1": 323, "symmetry": "B (⊥ b)", "relative_intensity": 36, "raman_active": true, "kinetic_energy": "S 81%, Au 17%", "motion": "stretches Au–S"}, {"frequency_cm-1": 356, "symmetry": "A (∥ b)", "relative_intensity": 36, "raman_active": true, "kinetic_energy": "S 76%, Ge 23%", "motion": "stretches Ge–S"}, {"frequency_cm-1": 361, "symmetry": "B (⊥ b)", "relative_intensity": 100, "raman_active": true, "kinetic_energy": "S 68%, Ge 32%", "motion": "stretches Ge–S"}]}, "structure": {"cell": {"a": 10.358, "b": 7.616, "c": 6.485, "beta": 128.1}, "sites": [["Sr", "2a", 0, 0, 0], ["Au", "2b", 0, 0.3077, 0.5], ["Au", "2b", 0, 0.694, 0.5], ["Ge", "2a", 0, 0.5133, 0], ["Se", "4c", 0.1757, 0.3285, 0.9761], ["S", "4c", 0.1581, 0.6838, 0.3571]], "relaxed_in": "r²SCAN+rVV10", "starting_structure": "a calculated one from the Open Quantum Materials Database"}, "ground_state": {"method": "r²SCAN+rVV10", "program": "dft", "energy_above_hull_meV_per_atom": 55, "magnetic_order": "none"}, "notes_on_the_results": {"notes": ["The Born charges, as means over directions and each element's atoms, are 2.73 for Sr, 0.40 for Au, 2.62 for Ge, −1.40 for Se and −1.67 for S. A line's dipole needn't follow from the mean Born charges, since their principal values run from 2.18 to 3.31 for Sr, from −0.10 to 0.90 for Au, from 1.75 to 3.41 for Ge, from −1.85 to −1.03 for Se and from −2.16 to −1.28 for S.", "The stiffness against its softest strain is too small, or too uncertain, to tell whether the structure is mechanically stable.", "The remaining notes are on the crystal's structure and ground state.", "At its size, the gap in r²SCAN+rVV10 is typically 20 to 40% too narrow, by our tests, and can be under half the real one."]}, "run_times": {"this_property": ["r²SCAN+rVV10 finite-difference Γ-point phonons with their ground state, 2 runs (8 atoms): 2.2 min (108 k-points) and 9.2 min (500 k-points) on 16 vCPUs (Intel Xeon).", "r²SCAN DFPT permittivity and Born charges with their ground state (8 atoms, 108 k-points, further k-points of its own for the field's response): 46 s on 16 vCPUs (AMD EPYC).", "Together these used 3.3 vCPU-hours."]}}